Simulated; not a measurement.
{"formula": "C11H12BrClN2O2", "space_group": "P-1", "property": "refractive index and optical absorption", "method": {"name": "r²SCAN+rVV10 by independent particles, moved to HSE06's gap, without excitons, local fields, phonons or spin–orbit coupling", "program": "dft", "known_error": "In our tests on three crystals of molecules or rare-gas atoms the refractive index was 6 to 9% too high, partly because their relaxed cells are denser than the measured ones."}, "notes": ["Local fields, which are strong in a molecule or a molecular ion, would lower the index most along its bonds, and can halve the birefringence, though they hardly changed a carbonate's.", "The onsets rest on HSE06's gap, which is too narrow in such crystals, and leave out excitons, which lower a real edge and so take back much of that error, or reverse it. In our two tests, that gap lay 0.3 and 0.4 eV above the measured edge of absorption.", "Coordinates of k are in the reciprocal axes of the conventional cell.", "The remaining notes are on the crystal's structure and ground state.", "In a crystal of molecules, the gap in r²SCAN+rVV10 was typically 35 to 45% narrower than by G₀W₀ in our tests."], "caution": "The crystal's structure or ground state is in some doubt; see the notes after the results.", "values": {"refractive_index_at_long_wavelengths": 1.77, "electronic_permittivity": 3.15, "refractive_index_at_589_nm": 1.83, "refractive_index_at_589_nm_by_polarisation": {"at 29° from a": 1.62, "at 47° from c": 1.78, "at 39° from b": 2.05}, "birefringence_at_long_wavelengths": 0.366, "birefringence_at_589_nm": 0.429, "abbe_number": 19, "onset_of_direct_absorption_at_1_per_μm_eV": 3.97, "onset_above_band_gap_eV": 0.11, "onset_of_direct_absorption_at_10_per_μm_eV": 4.06, "direct_absorption_at_589_nm_per_μm": 0, "efficiency_of_an_ideal_solar_cell_0.5_μm_thick_by_direct_absorption_percent": 0.1}, "structure": {"cell": {"a": 6.58, "b": 7.146, "c": 13.924, "alpha": 99.75, "beta": 98.08, "gamma": 105.44}, "sites": [["C", "2i", 0.011, 0.3775, 0.3349], ["C", "2i", 0.1123, 0.3717, 0.7401], ["C", "2i", 0.169, 0.4889, 0.8476], ["C", "2i", 0.2161, 0.1868, 0.9078], ["C", "2i", 0.2114, 0.3841, 0.927], ["C", "2i", 0.2194, 0.6883, 0.566], ["C", "2i", 0.2588, 0.0957, 0.9855], ["C", "2i", 0.2529, 0.4897, 0.0255], ["C", "2i", 0.2617, 0.5446, 0.611], ["C", "2i", 0.2981, 0.2039, 0.0824], ["C", "2i", 0.2978, 0.4011, 0.1036], ["H", "2i", 0.0494, 0.7332, 0.2724], ["H", "2i", 0.0327, 0.1697, 0.4214], ["H", "2i", 0.1417, 0.376, 0.2966], ["H", "2i", 0.1886, 0.1014, 0.8325], ["H", "2i", 0.2254, 0.2888, 0.7239], ["H", "2i", 0.26, 0.9426, 0.97], ["H", "2i", 0.2525, 0.6434, 0.0401], ["H", "2i", 0.2928, 0.7577, 0.5115], ["H", "2i", 0.2889, -0.0146, 0.4117], ["H", "2i", 0.3344, 0.4863, 0.1795], ["H", "2i", 0.3047, 0.1023, 0.5183], ["H", "2i", 0.3808, 0.4665, 0.6064], ["O", "2i", 0.1717, 0.6624, 0.8649], ["O", "2i", 0.207, 0.0479, 0.4536], ["N", "2i", 0.05, 0.7344, 0.6012], ["N", "2i", 0.1146, 0.5041, 0.6719], ["Br", "2i", 0.3559, 0.0764, 0.1876], ["Cl", "2i", 0.4585, 0.7948, 0.3446]], "relaxed_in": "r²SCAN+rVV10", "starting_structure": "a measured one from the Crystallography Open Database"}, "ground_state": {"method": "r²SCAN+rVV10", "program": "dft", "energy_above_hull_meV_per_atom": 255, "magnetic_order": "none"}, "notes_on_the_results": {"notes": ["Every transition is moved up by 0.79 eV, which makes the least direct gap 3.86 eV, as in HSE06. That is also its band gap.", "The transition across r²SCAN+rVV10's least direct gap, at the zone-boundary point k = (0.5, 0, −0.5), is forbidden or nearly so: its Kane energy 2|p|²/m is under 0.01 eV. The first transition at that point whose mean Kane energy is 1 eV or more lies 0.21 eV higher.", "Some polarisation reaches 1 per μm at 3.91 eV, and at 4.36 eV all of them do, a spread of 0.46 eV. The first polarisation lies at 35° from b and the last at 19° from a, 66° apart.", "Up to 11 eV, the mean ε₂, smoothed by 0.1 eV, has peaks of 3.0 at 4.2 eV, 2.5 at 5.9 eV, 2.3 at 7.3 eV and 2.4 at 9.4 eV.", "The remaining notes are on the crystal's structure and ground state.", "The crystal's relaxation moved far from the starting structure.", "Its volume ends 6% smaller than in the measured structure from which it began. The calculation leaves out thermal and zero-point expansion."]}, "run_times": {"this_property": ["HSE06 single point with band energies (58 atoms, 12 k-points, bands at 6 k-points): 27 s on 32 vCPUs (Intel Xeon).", "r²SCAN+rVV10 single point with independent-particle optics (58 atoms, 32 k-points, 16-point k-mesh for the optics, 237 bands, k·p interpolation between the k-points): 46 s on 16 vCPUs (Intel Xeon).", "r²SCAN+rVV10 single point with independent-particle optics (58 atoms, 32 k-points, 1 k-point for the optics, 83 empty bands): 29 s on 16 vCPUs (AMD EPYC).", "Together these used 34 vCPU-minutes."]}}